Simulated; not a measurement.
{"formula": "TaV4W3", "space_group": "Pmmm", "property": "orbital make-up of the electronic states", "method": {"name": "r²SCAN, with Löwdin's projections of the states", "program": "our DFT code", "known_error": "In our tests on 61 crystals, our DFT code and VASP agreed within 0.05 eV on a centre and 1 point on a share nine times in ten, but another choice of orbitals often changes a share by 10 to 60% of itself, and typically moves a centre by 0.1 eV, or by 0.3 for an early metal's d and 0.7 for a metal's p."}, "notes": ["Our DFT code projects the states on free atoms' orbitals, made orthogonal by Löwdin's method, and our own script averages over energy, so counts and shares are approximate.", "A shell's centre is the mean energy of the middle 80% of its filled states, over all its element's atoms, and its marks are the means around their 10% and 90% points. Its count includes its share of the bonds, so a formally empty shell has one too.", "Energies are from the Fermi level, and states are counted down to −17 eV. A shell may have gaps between its marks, so its centre is a mean and needn't be a level. Weight in a distant band can pull a mark far out, and the centre too.", "Densities of states are of both spins, and are converged to about 5%, except beside narrow peaks and in dips. Those at the Fermi level are averaged over about 0.1 eV, so beside a steep edge they take in its tail.", "The rest of the states lies in shells that aren't named, such as most elements' outer s, or in no orbital, as between the atoms. Most metals' empty p shells aren't projected on, so their neighbours' counts and shares take in part of that weight.", "These states are calculated without spin–orbit coupling, which would split Ta 5d and W 5d."], "structure": {"cell": {"a": 3.081, "b": 4.389, "c": 8.705}, "sites": [["Ta", "1a", 0, 0, 0], ["V", "1f", 0.5, 0.5, 0], ["V", "1h", 0.5, 0.5, 0.5], ["V", "2s", 0.5, 0, 0.2577], ["W", "1c", 0, 0, 0.5], ["W", "2r", 0, 0.5, 0.2501]], "relaxed_in": "r²SCAN", "starting_structure": "a calculated one from the Alexandria database"}, "values": {"filled_shells": {"Ta 5d": {"electrons_per_atom": 4.1, "centre_eV": -1.94, "lower_mark_eV": -3.9, "upper_mark_eV": -0.4}, "V 3d": {"electrons_per_atom": 3.9, "centre_eV": -1.53, "lower_mark_eV": -3.6, "upper_mark_eV": -0.3}, "W 5d": {"electrons_per_atom": 5.1, "centre_eV": -2.15, "lower_mark_eV": -4.0, "upper_mark_eV": -0.5}}, "states_at_the_fermi_level_per_eV_per_atom": 1.03, "mean_states_per_eV_per_atom_in_ranges_from_the_fermi_level": {"−1.5 to 0 eV": 1.42, "−0.3 to 0 eV": 1.21, "0 to 0.3 eV": 0.84, "0 to 1.5 eV": 0.53}, "shares_at_the_fermi_level_percent": {"V 3d": 53, "W 5d": 22, "Ta 5d": 12, "the rest": 14}, "states_at_the_fermi_level_per_eV_per_atom_of_its_element": {"Ta 5d": 0.96, "V 3d": 1.08, "W 5d": 0.59}}, "ground_state": {"method": "r²SCAN", "program": "our DFT code", "energy_above_hull_meV_per_atom": 73, "magnetic_order": "none"}, "notes_on_the_results": {"notes": ["Within 1.5 eV of the Fermi level the density of states, per eV and atom and averaged over about 0.1 eV, is highest (1.74) at −0.60 eV. It stays above half of that from −2.18 to +0.13 eV, which reaches beyond those 1.5 eV. Within 1.5 eV of the Fermi level it is lowest (0.40) at +0.75 eV."]}, "run_times": {"this_property": ["Our DFT code, r²SCAN single point with density of states (8 atoms, 384 k-points, 2,520-point k-mesh for the density of states): 34 s on 16 vCPUs (Intel Xeon)."]}}